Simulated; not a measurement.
{"conductor": "Cu (fcc)", "boundary": "Σ9 (111)/(-1-15)[1-10] asymmetric tilt boundary", "disorientation_deg": 38.9, "guest": "Ag", "series": ["The resistance that guests add to the Σ9 (111)/(-1-15)[1-10] asymmetric tilt boundary of Cu (fcc)", "The resistance that Ag adds to conductors' grain boundaries"], "method": "Landauer transmission at zero bias between two semi-infinite perfect crystals, from plane-wave PAW DFT in our DFT code, in r²SCAN, PBEsol and LAK (the meta-GGA of Lebeda, Aschebrock and Kümmel), all on one structure. The junction's potential comes from a slab of 158 atoms, with about 15 Å or more of each crystal, k-points that span 38 Å or more, a Gaussian smearing of 0.1 eV and no search for lower electronic states. Each crystal's potential comes from a bulk run of its own. The plane waves fade out smoothly around 450 eV in r²SCAN, 360 eV in PBEsol and 570 eV in LAK. The conductance per area, G, is averaged over the electrons' energies at 300 K, with the atoms at rest, and is summed over 1,182 inequivalent k-points in r²SCAN, which the program refined. With G₁ and G₂ the perfect crystals' ballistic conductances, the specific resistance is 1/G − (1/G₁ + 1/G₂)/2, a formula that takes the arriving electrons' directions to be randomised. 1 fΩ m² is 10⁻¹⁵ Ω m². Those sizes and methods are of the cell with 3.01 guests per nm². The clean boundary has the same cutoffs, in its own repeat.", "structure_found_by": "The clean boundary is flat, ordered and at 0 K. 11,649 trials on interatomic potentials, ranked by the learned potential PET-MAD, proposed its forms. r²SCAN relaxed the best in a periodic bicrystal, whose boundaries are about 13 Å apart, and this is the lowest that ended soundly, or the simplest that ties with it. It was then set between two perfect crystals at r²SCAN's lattice, which were held at the offset of that bicrystal's grains, and r²SCAN relaxed the 25 Å between them again, in a slab with about 7 Å or more of each. At 1.0 guests per nm², a learned potential proposed the guest's sites, r²SCAN relaxed 7 of them, and the lowest sound one was taken. Each denser cell starts from that site in a smaller repeat, with no new search, so it needn't be the lowest form at its coverage, and whether it would form wasn't calculated. Every cell was relaxed as a bicrystal with guests at one of its two boundaries, whose grains could part and slide, and then between perfect crystals as the clean one was. The guests are an ordered array, and not a random one. The dilute guest had no moment over 0.1 μB, so no cell has spin.", "tests": "On 15 ordered grain boundaries in 11 conductors, 25 Å of each crystal in the slab changed the resistance by at most 0.5%. Relaxing a region about 10 Å thicker around each of those boundaries changed its resistance by at most 2%. As a second code, SIESTA with TBtrans repeated 200 of our smaller ordered boundaries in PBEsol, on the same structures and by the same formula. Of those, 95 had a guest, and 183 were drawn at random. It gave no result on 2 more. Our DFT code's whole resistance differed from SIESTA's by a median 1.3%, and by at most 20%. In seven null tests, in which the guest was the host's own atom in a shaken supercell, the resistance came within 1.5% of the clean boundary's, and our margin for a real change is twice that. Without the refined run, what the guests add in the main method moved by a median 0.2% of the clean boundary's resistance, and by at most 3%, in 51 cells of 19 cases. A null test at copper's coherent twin was then 3.6% off, so without that run the margin is 7% at a boundary that reflects under a tenth.", "lab_check": "We found no usable measurement of what a known amount of an impurity adds to a boundary's resistance. On elemental metals' clean boundaries this method missed its lab check, as in earlier studies, since real polycrystals resisted up to several times as much.", "doubts": ["Some of these results are doubtful; see the notes after them."], "the_dilute_site": {"about": "In r²SCAN, PBEsol and RPBE, on r²SCAN's structures, scaled to each method's lattice, at a fixed length and at 0 K. A negative energy favours the boundary over the guest's lowest site in the bulk. In 20 tests, twice the area moved such an energy by about 0.04 eV on average (3 to 6% of the mean size), and by 0.2 eV at most. The lab check above isn't of these energies.", "sort": "in place of Cu", "distance_from_the_boundary's_plane_A": 1.06, "segregation_energy_eV": {"r²SCAN": -0.44, "PBEsol": -0.43, "RPBE": -0.37}}, "by_coverage": [{"guests_per_nm2": 1.0, "no_result": "In the relaxation a grain distorted to its middle."}, {"guests_per_nm2": 3.01, "guests'_spacing_along_their_rows_and_between_those_A": [2.5, 13.1], "doubts": ["Some of these results are doubtful; see the notes after them."], "results": {"r²SCAN": {"specific_resistance_fOhm_m2": 0.156, "conductance_per_fOhm_m2": 0.9556, "perfect_crystal's_ballistic_conductance_per_fOhm_m2": {"lower grain": 1.12, "upper grain": 1.13}, "percent_of_channels_reflected": {"lower grain": 14.4, "upper grain": 15.4}, "percent_that_must_reflect_for_want_of_a_channel_at_the_same_wavevector_of_this_cell": {"lower grain": 4.0, "upper grain": 6.0}, "program's_estimate_of_the_k_sum's_error_in_the_conductance_percent": 0.2}, "PBEsol": {"specific_resistance_fOhm_m2": 0.156, "conductance_per_fOhm_m2": 0.9559, "perfect_crystal's_ballistic_conductance_per_fOhm_m2": {"lower grain": 1.11, "upper grain": 1.13}, "percent_of_channels_reflected": {"lower grain": 14.2, "upper grain": 15.6}, "percent_that_must_reflect_for_want_of_a_channel_at_the_same_wavevector_of_this_cell": {"lower grain": 4.0, "upper grain": 6.0}, "program's_estimate_of_the_k_sum's_error_in_the_conductance_percent": 0.2}, "LAK": {"specific_resistance_fOhm_m2": 0.16, "conductance_per_fOhm_m2": 0.9504, "perfect_crystal's_ballistic_conductance_per_fOhm_m2": {"lower grain": 1.12, "upper grain": 1.13}, "percent_of_channels_reflected": {"lower grain": 14.8, "upper grain": 15.7}, "percent_that_must_reflect_for_want_of_a_channel_at_the_same_wavevector_of_this_cell": {"lower grain": 4.0, "upper grain": 5.0}, "program's_estimate_of_the_k_sum's_error_in_the_conductance_percent": 0.2}}, "clean_boundary's_specific_resistance_fOhm_m2": {"r²SCAN": 0.143, "PBEsol": 0.144, "LAK": 0.146}, "added_resistance_fOhm_m2": {"r²SCAN": 0.013, "PBEsol": 0.013, "LAK": 0.014}, "added_as_percent_of_the_clean": {"r²SCAN": 9, "PBEsol": 9, "LAK": 10}, "agreement": "All 3 methods with a value have it raise the resistance, by 9% to 10%.", "in_r²SCAN": {"guest's_neighbours_within_1.25_times_its_shortest_bonds_A": {"Ag": [2.53, 2.53], "Cu": [2.69, 2.69, 2.71, 2.71, 2.79, 2.79, 2.85, 2.85, 2.91, 2.91, 2.96, 2.96]}, "widening_over_the_clean_boundary_A": 0.16, "grains'_slide_from_the_start_A": 0.26, "largest_change_in_a_distance_under_3.5_A_from_the_start_A": 0.22, "guest's_Bader_charge_e": -0.06}, "notes_on_the_results": {"doubts": ["In r²SCAN and PBEsol and LAK this cell or the clean one lacks the second, refined self-consistent run, so their difference is less sure."]}}], "the_boundary": {"about": "In r²SCAN, for the clean boundary in the periodic bicrystal. A bond joins atoms within 3.05 Å. An atom is disturbed if its neighbours lie, as a root mean square, over a tenth of the shortest bond from their places in either grain. The grains are distorted even in their middles, so the bicrystal's two boundaries interact. ", "lattice_constants_A": [3.576, 3.576, 3.576], "energy_J_m2": 0.731, "excess_volume_A3_per_A2": 0.14, "repeat's_area_A2": 33.2, "the_boundary's_plane_is": "no mirror or glide plane", "disturbed_atoms_per_nm2": 48.2, "net_bonds_missing_per_nm2": 6.0, "shortest_distances_A": {"bicrystal": {"Cu–Cu": 2.4}, "bulk": {"Cu–Cu": 2.53}}}, "structure_at_3.01_guests_per_nm2": {"guest's_place_among_the_atoms_between_counted_from_0": 35, "repeat_in_the_plane_A": [[2.5284, 0.0, 0.0], [0.0, 13.1378, 0.0]], "lower_crystal": {"fills_the_heights_below_A": -0.334, "vectors_A": [[-2.5284, 0.0, 0.0], [1.2642, -2.1896, 0.0], [1.2642, -0.7299, 2.0644]], "atoms_A": [["Cu", 1.899, 13.508, 4.827]]}, "atoms_between_A": [["Cu", 1.899, 1.833, 0.696], ["Cu", 0.635, 12.782, 0.695], ["Cu", 1.899, 10.593, 0.695], ["Cu", 0.635, 8.404, 0.69], ["Cu", 1.899, 6.211, 0.692], ["Cu", 0.635, 4.02, 0.697], ["Cu", 0.635, 1.114, 2.758], ["Cu", 1.899, 12.062, 2.76], ["Cu", 0.635, 9.874, 2.759], ["Cu", 1.899, 7.686, 2.745], ["Cu", 0.635, 5.49, 2.753], ["Cu", 1.899, 3.299, 2.766], ["Cu", 1.899, 0.395, 4.817], ["Cu", 0.635, 11.336, 4.825], ["Cu", 1.899, 9.148, 4.821], ["Cu", 0.635, 6.964, 4.794], ["Cu", 1.899, 4.762, 4.82], ["Cu", 0.635, 2.572, 4.839], ["Cu", 1.899, 6.248, 6.834], ["Cu", 0.634, 8.422, 6.885], ["Cu", 1.899, 10.6, 6.892], ["Cu", 0.634, 4.032, 6.892], ["Cu", 0.634, 12.816, 6.861], ["Cu", 1.899, 1.852, 6.923], ["Cu", 0.634, 5.543, 8.849], ["Cu", 1.899, 7.713, 8.951], ["Cu", 1.899, 12.09, 8.87], ["Cu", 0.634, 9.841, 8.985], ["Cu", 1.898, 3.313, 8.998], ["Cu", 0.634, 1.147, 9.003], ["Cu", 1.899, 4.94, 10.845], ["Cu", 0.634, 11.352, 10.85], ["Cu", 0.634, 7.094, 10.996], ["Cu", 1.898, 0.328, 11.02], ["Cu", 1.899, 9.274, 11.312], ["Ag", 0.634, 2.671, 11.542], ["Cu", 0.634, 5.314, 12.88], ["Cu", 1.899, 11.64, 12.876], ["Cu", 1.898, 7.549, 13.107], ["Cu", 1.899, 0.985, 13.373], ["Cu", 0.634, 9.689, 13.771], ["Cu", 1.899, 3.422, 13.986], ["Cu", 0.634, 12.435, 14.792], ["Cu", 1.899, 5.833, 14.898], ["Cu", 1.899, 8.24, 15.446], ["Cu", 0.635, 1.723, 15.418], ["Cu", 1.899, 10.646, 15.954], ["Cu", 0.634, 4.094, 16.128], ["Cu", 1.899, -0.001, 16.804], ["Cu", 0.634, 6.575, 16.881], ["Cu", 0.634, 9.014, 17.478], ["Cu", 1.899, 2.413, 17.503], ["Cu", 0.635, 11.41, 18.097], ["Cu", 1.899, 4.849, 18.188], ["Cu", 1.899, 7.315, 18.894], ["Cu", 0.635, 0.711, 18.86], ["Cu", 1.899, 9.741, 19.541], ["Cu", 0.635, 3.154, 19.557], ["Cu", 1.899, 12.15, 20.204], ["Cu", 0.635, 5.598, 20.242], ["Cu", 1.899, 1.452, 20.917], ["Cu", 0.635, 8.042, 20.935], ["Cu", 1.899, 3.894, 21.61], ["Cu", 0.635, 10.468, 21.606], ["Cu", 1.899, 6.333, 22.301], ["Cu", 0.635, 12.894, 22.284], ["Cu", 1.899, 8.769, 22.988], ["Cu", 0.635, 2.192, 22.979], ["Cu", 1.899, 11.202, 23.666], ["Cu", 0.635, 4.631, 23.667], ["Cu", 1.899, 0.496, 24.354], ["Cu", 0.635, 7.067, 24.36]], "upper_crystal": {"fills_the_heights_above_A": 24.696, "vectors_A": [[2.5284, 0.0, 0.0], [1.2642, 6.5689, 0.0], [0.0, 2.4329, 0.6881]], "atoms_A": [["Cu", 1.899, 4.879, 18.159]]}}, "notes_on_the_results": {"doubts": ["A lower candidate was set aside, since its grains had distorted to their middles or its relaxation hadn't ended."]}, "run_times": ["r²SCAN relaxation between two leads, in our DFT code (110 atoms): 19 s on one H200.", "r²SCAN relaxation of a bicrystal and its third vector, in our DFT code (216 atoms): 40 s on one H100.", "r²SCAN relaxation of a bicrystal and its third vector, in our DFT code (216 atoms): 43 s on 32 vCPUs (AMD EPYC).", "r²SCAN relaxation of a bicrystal and its third vector, in our DFT code, 2 runs (72 atoms): 71 to 298 s each on 16 vCPUs (Intel Xeon).", "r²SCAN relaxation between two leads, in our DFT code (110 atoms): 374 s on 32 vCPUs (AMD EPYC 9755).", "r²SCAN transmission in our DFT code, 2 runs (158 atoms): 115 to 265 s each on one H100.", "PBEsol transmission in our DFT code, 2 runs (158 atoms): 118 to 230 s each on one H100.", "LAK transmission in our DFT code, 2 runs (158 atoms): 155 to 282 s each on one H100."]}